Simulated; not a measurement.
{"formula": "LaAu3(CN)6·3H2O", "space_group": "P6_3/mcm", "property": "lattice thermal conductivity", "of": {"temperature_K": 300}, "method": {"name": "the phonons' Boltzmann equation with three-phonon, four-phonon and isotope scattering, and wave-like tunnelling between branches, on forces from r²SCAN+rVV10", "program": "The DFT code, phono3py 4.13 and FourPhonon 1.3, with our own scripts for the force constants", "known_error": "In our tests near 300 K, some in PBEsol, crystals that were too anharmonic for this method or had imaginary modes came out at 0.3 to 4 times the measured value."}, "notes": ["Wavevectors q are in the reciprocal axes of the conventional cell.", "The values leave out spin–orbit coupling.", "The remaining notes are on the crystal's structure and ground state.", "In our tests on compounds of Rh, Ir, Pd, Pt or Au with oxygen or a halogen, the gap in r²SCAN+rVV10 was typically 30 to 50% narrower than HSE06's, which may itself be too wide.", "With spin–orbit coupling a gap in r²SCAN+rVV10 is usually too narrow, so it needn't be nearer the real one than the gap without."], "caution": "Some of these results are doubtful; see the notes after them.", "structure": {"cell": {"a": 6.427, "c": 19.101}, "sites": [["La", "2a", 0, 0, 0.25], ["Au", "6f", 0.5, 0, 0], ["C", "12k", 0.3629, 0, 0.0927], ["O", "6g", 0.6132, 0, 0.25], ["N", "12k", 0.2809, 0, 0.1469], ["H", "12k", 0.4774, 0, 0.7092]], "relaxed_in": "r²SCAN+rVV10", "starting_structure": "a measured one from the Crystallography Open Database"}, "values": {"conductivity_W_per_m_K": null}, "ground_state": {"method": "r²SCAN+rVV10", "program": "dft", "energy_above_hull_meV_per_atom": 268, "magnetic_order": "none"}, "notes_on_the_results": {"notes": ["The conductivity isn't settled, since the calculation gives its phonons a mean width of 57.8% of their frequencies, counting none as over 100%, which is too wide for the method, whose limit is 8%. That width may be the method's error, since the crystal has stiff bonds, with phonons up to 3664 cm⁻¹, and where such bonds swing, as in a molecular ion, this method can overstate four-phonon scattering. Without four-phonon scattering, whose calculated rates are unsure once they are so high, the mean width would be 4.9%. The fitted force constants give no imaginary phonon.", "The solution itself came to 1.02 W/(m K), as a mean over directions. That and the figures below may be far off, and count as no values. In our tests, crystals that were too anharmonic mostly came out at 0.4 to 0.9 times their measured conductivities, but CuI at 4 times. The force constants were fitted to the forces in 28 randomly displaced supercells, with Born charges found by perturbation theory with r²SCAN.", "By direction, the solution came to 0.55 W/(m K) in the plane of a and b, and 1.96 along c.", "The heat capacity is 2.04 MJ/(m³ K). In displacements as large as classical thermal motion's, the cubic forces are 18% of the harmonic ones. The strongest bonds set that figure, which says little of a loosely held atom. Over all the modes, most of which carry little heat, the phonons' widths are on average 57.8% of their frequencies, and would be 4.9% without four-phonon scattering. Four-phonon collisions make 75% of the scattering of those that carry the heat.", "Half of the heat is carried by phonons below 43 cm⁻¹, and nine tenths below 133, in a spectrum that reaches 3664 and whose widest gap runs from 2219 to 3566. Half is carried by free paths of over 0.96 nm, in modes that hold 1.8% of the heat capacity. Half is carried by phonons that are faster than 1.4 km/s, and half by those that live longer than 0.85 ps. These medians follow whichever modes still carry the heat, so more scattering can raise them. Those figures are of the mean over directions. In the worst one, half of the heat is carried by modes that hold 1.5% of the heat capacity, and the carriers' velocities have a median component that way of 0.70 km/s, and their lifetimes a median of 0.81 ps. In the best, those are 0.97%, 1.5 km/s and 0.85 ps.", "By frequency, in steps of 20 cm⁻¹ from zero, the shares of the heat are 21, 25, 15, 16, 6, 4, 2, 3 and 2%, with 5% above 180. By branch, counted from the lowest at each wavevector, the first 6 carry 11, 17, 4, 8, 7 and 1%, and the other 144 together 52%.", "These are the 8 modes with the largest shares of the heat on this mesh of 75 wavevectors, each with its number of equivalent wavevectors, its frequency, speed and lifetime, and their joint share: branch 2 at q = (0, 0, 1/3), ×2, 12 cm⁻¹, 1.9 km/s, 12 ps, 6.8%; branch 1 at q = (0, 0, 1/3), ×2, 12 cm⁻¹, 1.9 km/s, 12 ps, 6.8%; branch 2 at q = (1/5, 0, 1/3), ×12, 20 cm⁻¹, 1.1 km/s, 2.1 ps, 5.1%; branch 17 at q = (1/5, 1/5, 1/3), ×12, 65 cm⁻¹, 2.8 km/s, 0.36 ps, 3.1%; branch 2 at q = (1/5, 0, 0), ×6, 24 cm⁻¹, 1.4 km/s, 1.3 ps, 3.1%; branch 17 at q = (2/5, 1/5, 1/3), ×12, 60 cm⁻¹, 3.1 km/s, 0.27 ps, 2.9%; branch 4 at q = (1/5, 0, 1/3), ×12, 28 cm⁻¹, 1.3 km/s, 1.5 ps, 2.9%; branch 19 at q = (2/5, 0, 1/3), ×12, 71 cm⁻¹, 2.3 km/s, 0.46 ps, 2.6%. The modes nearest Γ also stand for the longer waves that the mesh misses, so their shares, and those of the lowest frequencies, depend on the mesh. The four-phonon rates are sampled at random, so the lifetime and share of a mode that is scattered mostly that way can be far off.", "It would be 51% higher without four-phonon scattering, the same with one isotope of each element, and the same by relaxation times. Tunnelling between modes gives 91% of it, or 0.92 W/(m K), which is left out of the shares of the heat above. In grains of 100 nm, whose walls scatter every phonon, it is 1.02 W/(m K), or 100% as much. That includes 0.92 W/(m K) of tunnelling, which was calculated again with the walls' scattering added to the modes' widths. Of the heat in those grains, tunnelling aside, half is carried below 44 cm⁻¹ and nine tenths below 134, and the lowest three branches carry 31%. With tunnelling, the conductivity within such a grain is 0.55 W/(m K) along a, 0.55 along b and 1.95 along c. Tunnelling isn't calculated again for the mean values without four-phonon scattering and with one isotope of each element, but is held at 0.92 W/(m K).", "By the fitted force constants, the lowest optical mode at Γ is 27 cm⁻¹, moving the atoms mostly perpendicular to c, with 93% of its kinetic energy on Au; and the lowest mode of the waves that double the cell, at A, is 18 cm⁻¹, moving the atoms mostly perpendicular to c, with 70% of its kinetic energy on Au and 11% on La. Under 40 cm⁻¹ the fit can be off by tens of cm⁻¹, and can hide a weak instability. A mode can be low because its atoms are heavy, so these shares needn't show which atom is held most loosely.", "At 300 K its phonons are strongly damped. Heat then also shifts their frequencies, which is left out, and can change the value by a third or more. The widths and the four-phonon share may be too high, and the conductivity too low, since the crystal has stiff bonds, with phonons up to 3664 cm⁻¹, and where such bonds swing, as in a molecular ion, this method can overstate four-phonon scattering. Hydrogen's zero-point motion is large, and its effect on the force constants is left out. In our test, r²SCAN gave LiH 1.5 times its measured conductivity, and NaH 3 times a pressed pellet's.", "A separate calculation of its harmonic spectrum, by frozen waves, found no imaginary mode at its own wavevectors.", "The remaining notes are on the crystal's structure and ground state.", "Its volume ends 5% smaller than in the measured structure from which it began.", "The ground state's band edges weren't searched for again with spin–orbit coupling, so its gap with that may be too wide."]}, "run_times": {"this_property": ["Drawing of randomly displaced supercells: 4 s on 4 vCPUs (AMD EPYC).", "r²SCAN+rVV10 single point, 32 runs: from 16 s (150 atoms, 3 k-points) to 93 s (250 atoms, 2×2×2 k-mesh) on 16 vCPUs (AMD EPYC), summing to 21 min.", "r²SCAN DFPT permittivity and Born charges with their ground state (50 atoms, 50 k-points, 147-point k-mesh for the density and further k-points of its own for the field's response): 3.4 min on 16 vCPUs (AMD EPYC).", "phono3py and FourPhonon, phonon Boltzmann transport with three-phonon scattering and randomly sampled four-phonon processes, after a fit of force constants to given forces (50 atoms, 75 three-phonon q-points): 8.4 min on 16 vCPUs (AMD EPYC).", "Together these used 8.7 vCPU-hours."]}}